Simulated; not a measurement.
{"material": "amorphous Zn₂₈Ga₂₇In₂₃Sn₂₂ oxide", "family": "amorphous oxide semiconductors", "design": {"base": "Sn", "second": "Zn", "second_percent": 28, "third": "In", "third_percent": 23, "fourth": "Ga", "fourth_percent": 27}, "nominal_atomic_percent": {"Ga": 10.93, "In": 9.31, "O": 59.51, "Sn": 8.91, "Zn": 11.34}, "method": "One cell of this glass, which learned potentials quenched from the melt and DFT then relaxed. One cell's values scatter about the glass's. Springs kept the hot anions from pairing. So fast a quench leaves more disorder than a real glass has, and the composition may really crystallise or unmix. VASP then calculated the cells in r²SCAN+rVV10 at one k-point, without spin. A cell counts as relaxed if no force is over 0.15 eV/Å. A learned potential proposes how the ions follow a strain or a field, and directions in which it slides are pinned. That can leave one cell's modulus a fifth too high. The moduli are Voigt's averages, an upper bound. Neighbours are counted within 1.32 times the cation's usual distance to its three nearest anions, and their means are over the cations. The mean bond length averages each kind of bond's median. The formation energy is from the elements' crystals and molecules, whose runs had their own cutoff and k-meshes, with no correction. The electrons' responses are plain r²SCAN's. ε∞ is from our DFT code, by perturbation theory on a 3×3×3 mesh, with the cells as VASP had relaxed them. The ions' part of κ is VASP's, with Born charges from a finite field at one k-point. The spectrum is VASP's, of independent electrons on a 3×3×3 mesh, with the empty bands raised by HSE06's shift. Tauc's line is fitted where α is 30,000 to 200,000 per cm, and no gap is given where it ends well below the cells' lowest transitions. The index is at 633 nm, from our DFT code's ε∞, with that spectrum's dispersion.", "check_against_measurements": {"summary": "Against measurements on dense films and bulk glasses of oxides and oxynitrides, this method's mean error, and its root-mean-square error in a change, were: density 1% low and 5% (45 cases); Young's modulus 18% low and 21% (29 cases); index 1% high and 3% (34 cases); dielectric constant κ 3% low and 37% (76 cases); Tauc gap 13% low and 23% (31 cases, and 1 with no value). Over amorphous materials of all sorts, they were 1% high and 2% for 50 bond lengths, and 1% high and 13% for 53 coordination numbers. No formation energy or thermal conductivity was compared. Those cases had ε∞ from VASP's finite field at one k-point, so the index and κ with our DFT code's ε∞ haven't been compared with measurements.", "properties": {"density": {"bar": "met", "least_change_taken_as_resolved": "12%"}, "Young's modulus": {"bar": "missed, with an error in a change of 21% (23% among films), against a bar of 11% and 64% for predicting no change", "least_change_taken_as_resolved": "26%"}, "refractive index": {"bar": "missed, with an error in a change of 4.1% among films, against a bar of 3.5% and 19% for predicting no change", "least_change_taken_as_resolved": "7%"}, "dielectric constant κ": {"bar": "missed, with an error in a change of 37% (45% among films), against a bar of 15% and 90% for predicting no change", "least_change_taken_as_resolved": "57%"}, "mean bond length": {"bar": "missed, with an error in a change of 2.7% among films, against a bar of 2% and 22% for predicting no change", "least_change_taken_as_resolved": "4%"}, "mean coordination number": {"bar": "missed, with an error in a change of 13% (15% among films), against a bar of 10% and 69% for predicting no change", "least_change_taken_as_resolved": "17%"}}}, "atoms_in_the_cell": {"Ga": 11, "In": 9, "O": 59, "Sn": 9, "Zn": 11}, "density_g_per_cm3": 5.822, "youngs_modulus_gpa": 94.923, "mean_coordination": 4.725, "mean_bond_length_angstrom": 2.01, "formation_energy_ev_per_atom": -1.765, "static_dielectric_constant": 12.213, "refractive_index": 2.053, "bulk_modulus_gpa": 85.519, "shear_modulus_gpa": 36.092, "electronic_dielectric_constant": 4.006, "hse06_gap_between_levels_at_gamma_ev": 2.495, "failures": [], "structure_from_the_learned_potential": {"cubic_cell_side_angstrom": 10.909, "positions_angstrom": {"Ga": [[2.351, 4.897, 4.25], [2.462, 0.402, 4.778], [2.539, 3.175, 0.011], [7.427, 9.367, 5.698], [4.687, 7.871, 4.366], [3.337, 0.139, 10.272], [1.87, 7.99, 5.428], [0.224, 7.024, 0.496], [5.787, 9.678, 8.382], [1.237, 5.512, 9.028], [10.049, 7.786, 7.435]], "In": [[8.798, 5.253, 9.804], [10.552, 10.142, 4.974], [2.538, 9.234, 2.078], [3.113, 5.997, 1.435], [2.855, 7.995, 9.348], [8.443, 8.827, 10.169], [4.45, 2.164, 2.895], [4.811, 1.994, 8.507], [8.269, 2.307, 7.62]], "O": [[8.484, 10.805, 5.291], [5.048, 8.0, 8.762], [0.848, 0.832, 5.577], [10.294, 6.092, 8.121], [3.658, 8.061, 5.883], [1.928, 9.553, 4.266], [9.122, 10.614, 0.311], [8.328, 8.042, 6.633], [0.75, 3.747, 8.502], [2.59, 1.165, 3.103], [6.526, 8.062, 4.652], [9.363, 5.911, 5.376], [0.371, 1.117, 8.314], [1.964, 4.548, 2.484], [8.01, 4.403, 8.03], [6.414, 1.825, 7.059], [2.588, 6.443, 7.958], [2.108, 9.876, 9.635], [0.84, 2.53, 0.68], [4.477, 9.09, 3.011], [6.203, 3.431, 2.421], [9.894, 9.075, 8.716], [10.114, 8.526, 3.69], [6.756, 0.908, 1.402], [5.893, 5.919, 6.465], [9.804, 2.903, 6.414], [7.308, 10.397, 9.183], [5.873, 0.755, 3.81], [1.492, 7.36, 1.809], [2.394, 4.944, 10.546], [3.816, 7.664, 0.271], [8.985, 2.13, 9.591], [5.314, 5.743, 1.321], [4.586, 10.902, 8.925], [1.815, 3.661, 5.68], [0.828, 10.18, 1.416], [7.111, 5.522, 3.789], [4.041, 3.808, 4.209], [10.601, 5.278, 10.85], [3.852, 6.38, 3.615], [1.314, 6.376, 4.777], [5.947, 9.902, 6.585], [0.984, 7.269, 9.79], [6.246, 2.367, 10.031], [9.918, 5.146, 2.678], [9.601, 7.956, 0.853], [7.607, 6.962, 9.782], [4.066, 3.075, 1.033], [6.483, 8.763, 0.451], [7.74, 9.834, 2.763], [3.989, 10.614, 1.024], [2.964, 1.86, 9.725], [3.681, 1.163, 5.905], [8.594, 2.648, 3.683], [7.878, 4.313, 0.621], [4.374, 3.76, 7.638], [0.429, 8.681, 6.41], [10.042, 0.421, 3.084], [5.564, 5.158, 9.76]], "Sn": [[8.149, 4.254, 2.662], [7.677, 0.965, 10.535], [5.852, 10.01, 1.869], [5.7, 7.04, 10.586], [7.956, 0.837, 3.438], [0.773, 2.429, 6.858], [9.819, 9.595, 1.984], [5.848, 3.908, 0.438], [7.504, 6.485, 5.493]], "Zn": [[6.067, 4.667, 7.944], [0.873, 1.106, 2.086], [9.766, 4.77, 6.833], [3.726, 3.175, 5.993], [0.29, 4.274, 1.557], [5.543, 0.699, 5.748], [0.429, 10.231, 8.851], [4.294, 6.683, 7.168], [5.304, 5.084, 3.358], [10.478, 6.594, 3.871], [0.025, 2.333, 9.79]]}}, "structure_relaxed_by_dft": {"cubic_cell_side_angstrom": 10.893, "positions_angstrom": {"Ga": [[2.351, 4.887, 4.244], [2.48, 0.39, 4.792], [2.519, 3.186, 10.889], [7.418, 9.365, 5.665], [4.678, 7.866, 4.38], [3.321, 0.146, 10.268], [1.872, 7.972, 5.456], [0.21, 7.013, 0.501], [5.774, 9.654, 8.352], [1.215, 5.512, 9.016], [10.017, 7.762, 7.427]], "In": [[8.788, 5.217, 9.765], [10.543, 10.139, 4.98], [2.544, 9.218, 2.078], [3.109, 5.999, 1.44], [2.857, 7.984, 9.329], [8.416, 8.817, 10.17], [4.442, 2.159, 2.87], [4.773, 1.982, 8.472], [8.274, 2.28, 7.591]], "O": [[8.472, 10.828, 5.299], [5.046, 7.968, 8.749], [0.861, 0.83, 5.578], [10.284, 6.059, 8.107], [3.664, 8.048, 5.91], [1.939, 9.528, 4.271], [9.108, 10.614, 0.315], [8.296, 8.033, 6.628], [0.765, 3.718, 8.512], [2.599, 1.162, 3.115], [6.527, 8.047, 4.624], [9.367, 5.938, 5.368], [0.347, 1.091, 8.303], [1.969, 4.53, 2.472], [8.009, 4.383, 7.983], [6.398, 1.849, 7.041], [2.559, 6.434, 7.928], [2.101, 9.856, 9.631], [0.834, 2.52, 0.687], [4.476, 9.078, 3.014], [6.197, 3.424, 2.412], [9.85, 9.051, 8.71], [10.099, 8.531, 3.694], [6.757, 0.922, 1.399], [5.88, 5.877, 6.434], [9.809, 2.88, 6.385], [7.292, 10.39, 9.163], [5.864, 0.753, 3.793], [1.477, 7.347, 1.825], [2.405, 4.963, 10.523], [3.808, 7.666, 0.281], [8.959, 2.156, 9.58], [5.316, 5.736, 1.32], [4.575, 10.879, 8.919], [1.809, 3.661, 5.675], [0.839, 10.167, 1.418], [7.112, 5.523, 3.775], [4.041, 3.788, 4.198], [10.591, 5.262, 10.811], [3.839, 6.367, 3.621], [1.309, 6.363, 4.782], [5.924, 9.888, 6.552], [0.979, 7.285, 9.781], [6.212, 2.355, 10.004], [9.898, 5.159, 2.655], [9.57, 7.948, 0.869], [7.606, 6.937, 9.787], [4.057, 3.063, 1.013], [6.469, 8.761, 0.458], [7.733, 9.826, 2.777], [3.998, 10.63, 1.041], [2.936, 1.863, 9.689], [3.674, 1.172, 5.95], [8.602, 2.663, 3.651], [7.873, 4.281, 0.598], [4.343, 3.778, 7.646], [0.425, 8.676, 6.425], [10.039, 0.436, 3.085], [5.557, 5.155, 9.738]], "Sn": [[8.135, 4.263, 2.633], [7.661, 0.974, 10.51], [5.848, 10.01, 1.883], [5.697, 7.03, 10.579], [7.957, 0.852, 3.434], [0.789, 2.415, 6.866], [9.813, 9.596, 1.983], [5.835, 3.897, 0.424], [7.494, 6.474, 5.484]], "Zn": [[6.071, 4.631, 7.927], [0.883, 1.113, 2.102], [9.77, 4.75, 6.786], [3.728, 3.196, 5.988], [0.288, 4.268, 1.552], [5.537, 0.713, 5.731], [0.423, 10.184, 8.838], [4.282, 6.624, 7.162], [5.301, 5.075, 3.365], [10.481, 6.601, 3.845], [0.019, 2.3, 9.79]]}}, "run_times": ["r²SCAN response to a field in our DFT code, 4 runs (99 to 101 atoms): 27 to 32 s each on one H100."]}